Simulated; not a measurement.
{"formula": "TeO2", "space_group": "P-1", "property": "band gap", "method": {"name": "HSE06, without phonons or spin–orbit coupling, but for the values that name the coupling", "program": "dft", "known_error": "In our tests on 150 semiconductors to which it gave 1 to 4 eV, HSE06 missed the measured gap by 0.3 eV on average, and was up to about 1 eV too narrow in ionic ones."}, "notes": ["HSE06's band edges were sought on its k-mesh, at points where the ground state's bands lie at or near their edges, and where its own levels pointed to a narrower gap. So a place that symmetry doesn't fix is usually taken from those bands, and is only rough.", "The change that spin–orbit coupling makes to the gap is from HSE06 made self-consistent with it.", "Coordinates of k are in the reciprocal axes of the conventional cell."], "structure": {"cell": {"a": 5.586, "b": 6.968, "c": 7.85, "alpha": 107.04, "beta": 93.3, "gamma": 109.71}, "sites": [["Te", "2i", 0.034, 0.0363, 0.2492], ["Te", "2i", 0.2563, 0.6741, 0.9727], ["Te", "2i", 0.3824, 0.6327, 0.4132], ["O", "2i", 0.0251, 0.3487, 0.8869], ["O", "2i", 0.0905, 0.332, 0.2644], ["O", "2i", 0.2585, 0.0039, 0.0766], ["O", "2i", 0.2809, 0.0891, 0.4495], ["O", "2i", 0.382, 0.5144, 0.629], ["O", "2i", 0.4724, 0.6759, 0.1706]], "relaxed_in": "r²SCAN+rVV10", "starting_structure": "a calculated one from the Materials Project"}, "values": {"band_gap_eV": 3.76, "gap_type": "indirect", "valence_top_at": "near k = (0.33, 0.35, −0.28)", "conduction_bottom_at": "near k = (0.11, 0.31, 0.05)", "least_direct_gap_eV": 3.89, "least_direct_gap_at": "near k = (0.15, 0.35, −0.11)", "band_gap_with_spin_orbit_eV": 3.71, "least_direct_gap_with_spin_orbit_eV": 3.85}, "measured": ["Measured on TeO2 (α, P41212): optical gap 3.75 eV.", "Measured on TeO2 (P41212): optical gap 3.69 eV (from a Tauc plot for an indirect gap, at room temperature, by diffuse reflectance, on a powder).", "Measured on TeO2 (amorphous): optical gap 3.79 eV (UV optical absorption).", "Measured on TeO2 (alpha-TeO2 (paratellurite), P41212): smallest direct gap 3.79 eV (powder, diffuse reflectance spectroscopy)."], "ground_state": {"method": "r²SCAN+rVV10", "program": "dft", "energy_above_hull_meV_per_atom": 31, "band_gap_eV": 3.02, "band_gap_with_spin_orbit_eV": 2.98, "magnetic_order": "none"}, "notes_on_the_results": {"notes": ["The remaining notes are on the crystal's structure and ground state.", "The crystal lies 31 meV per atom above another structure of this formula, a measured one (COD 1530871) in space group P4_32_12, whose strongest bonds, judged by their lengths, form a three-dimensional network."]}, "run_times": {"this_property": ["HSE06 single point with band energies, 2 runs (18 atoms): 23 s (18 k-points, bands at 3 k-points) and 31 s (24 k-points, bands at 9 k-points) on 16 vCPUs (AMD EPYC).", "HSE06+SOC single point with band energies (18 atoms, 18 k-points, bands at 3 k-points): 1.7 min on 32 vCPUs (AMD EPYC).", "Together these used 68 vCPU-minutes."]}}